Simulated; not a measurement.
{"material": "amorphous SiO₂/largely crystalline HfO₂ with an oxide layer of 50% Po and 50% Ta", "family": "dipole layers between amorphous silica and largely crystalline hafnia", "design": {"dopant": "Po", "codopant": "Ta", "share": 50}, "added_cations_1e14_per_cm2": {"Po": 3.63, "Ta": 3.63}, "method": "Learned potentials made this structure. NEP89 quenched the two films, and PET-MAD relaxed them, and then, with every mass set to 25 u, melted the middle of the stack at 5000 K, held it at 3200 K for 4.5 ps, cooled it to 1400 K in 9 ps and then to 100 K, and relaxed it. r²SCAN at 500 eV (PAW, Γ point, dipole correction) then relaxed it for up to 12 steps, towards 0.12 eV/Å. Atoms tagged 0 stayed where the potentials put them, and those tagged 2 moved as one body. The undoped stacks' and crystalline oxides' values were calculated beforehand in the DFT code, with the same PAW files. A threshold shift is the vacuum step of a blank, which is the same stack with a layer of HfO₂, less this stack's.", "check_against_measurements": "This method missed its check: for six elements, differences between mean shifts were 0.32 V off, where 0.25 was allowed and predicting no change gives 0.44. That supports a large change's direction, and not its size. The other quantities are unchecked. No measured shift was compared for Po.", "limits": "There is no silicon channel, gate metal or fixed charge, and the layer was put at the interface by hand. The potentials have no explicit long-range electrostatics. PET-MAD's energies favour large dipoles more than r²SCAN's do, so it probably exaggerates differences between layers. The slab's free faces can set its gap. The melt's height is fixed by an assumed volume for each oxide, which the added thickness mostly repeats.", "note": "This is one small glass. Its step scatters from glass to glass by 0.6 to 1.2 V, depending on the layer, so only the mean of many is a prediction. A state's shares are as the DFT code divides it among the atoms, and another division would give other shares.", "zero_of_the_shifts": "The blank only adds HfO₂ to HfO₂, which should shift nothing, yet its vacuum step lies 0.26 ± 0.05 V from that of the stack with no layer, for an unknown cause. So the zero of these shifts is unsure by about that much, and those from the blank were mostly more negative than the measured ones.", "threshold_shift_of_all_cells_V": {"mean": -0.796, "standard_error": 0.076, "cells": 125, "mean_from_the_stack_with_no_layer": -0.512}, "r2SCAN": {"vacuum_step_hafnia_less_silica_eV": 0.792, "slab_gap_eV": 1.271, "highest_filled_state_shares": {"Si": 0.0, "O": 0.95, "Hf": 0.05, "Ta": 0.0, "Po": 0.0}, "lowest_empty_state_shares": {"Si": 0.02, "O": 0.48, "Hf": 0.01, "Ta": 0.02, "Po": 0.47}, "threshold_shift_V": -2.408, "largest_force_left_eV_per_angstrom": 1.151, "dopants": {"Po": {"effective_coordination_number": 3.14, "oxygen_bond_angstrom": 2.024, "share_of_its_oxygens_on_Si": 0.08, "share_of_its_oxygens_on_Hf": 0.54}, "Ta": {"effective_coordination_number": 5.21, "oxygen_bond_angstrom": 1.952, "share_of_its_oxygens_on_Si": 0.04, "share_of_its_oxygens_on_Hf": 0.74}}, "Si_O_Si_bridges": 46, "oxygens_on_one_Si": 4, "O_O_bonds": 0}, "structure_from_the_learned_potentials": {"cell_angstrom": [10.5, 10.5, 30.0], "elements": "Si O Si O O O O O O Si O O O O Si Si O Si O Si O O O O Si O Si Si O O Si O O Si Si Si O O O Si O Si O O O Si Si Si Si O O O O O O O O O O O Si Si O O Si O O Si O O O O Hf O O O O O O O O O O O Hf Hf Hf O Hf O O O O O Hf Hf O O Hf O Hf O O O Hf O O O O Hf Hf O O Hf O O O O Hf Hf O O Hf Hf O O Hf O O Hf O O O Hf Hf O O O Hf O Hf O Hf O O Ta O Ta O Po Ta Po O O O O Ta O O O O Po O O Po O O O O O", "tags": "11101010110010101110000110000110000010011010110111100110111000100001110011112122211211121222111221212222121122212221211121121112211112211221222211111111111111111111111111", "positions_angstrom": [[4.979, 9.213, 11.218], [10.136, 1.214, 10.43], [2.404, 8.629, 12.595], [9.895, 1.526, 6.344], [5.894, 3.4, 12.717], [2.95, 8.216, 5.622], [3.935, 8.37, 12.13], [3.954, 6.67, 9.047], [8.295, 2.581, 11.869], [9.515, 1.471, 11.94], [7.539, 0.433, 5.576], [5.524, 9.154, 5.547], [0.342, 3.805, 15.048], [8.316, 4.594, 7.988], [7.784, 9.453, 11.651], [4.426, 3.384, 8.87], [3.889, 1.603, 12.523], [6.967, 5.337, 8.625], [2.078, 1.902, 10.676], [0.412, 2.685, 6.887], [1.203, 8.597, 7.533], [1.874, 0.763, 8.512], [1.94, 2.366, 6.471], [7.442, 5.813, 10.101], [8.271, 6.248, 11.416], [10.326, 4.081, 6.322], [7.068, 9.426, 6.017], [8.041, 10.284, 8.617], [0.317, 2.795, 8.516], [6.301, 6.73, 7.99], [2.996, 0.788, 11.43], [9.375, 7.399, 7.568], [2.1, 6.208, 7.116], [9.219, 7.242, 5.95], [4.06, 9.236, 6.277], [2.875, 1.327, 7.322], [0.128, 1.971, 12.989], [3.12, 4.274, 8.542], [8.546, 5.795, 5.625], [7.513, 3.606, 12.894], [6.243, 9.65, 12.168], [1.636, 7.568, 6.344], [9.494, 0.25, 18.996], [5.764, 4.244, 8.517], [7.795, 5.206, 12.557], [4.413, 3.119, 12.13], [8.265, 1.59, 6.453], [5.118, 7.696, 8.631], [0.616, 6.892, 10.698], [4.499, 3.166, 10.496], [7.727, 10.021, 10.138], [0.289, 7.352, 5.417], [3.415, 0.221, 6.278], [9.889, 5.993, 11.262], [5.615, 8.329, 10.032], [9.588, 9.929, 8.281], [8.123, 7.852, 11.766], [4.127, 10.457, 10.588], [8.858, 10.465, 12.381], [7.849, 1.303, 8.031], [10.303, 8.498, 8.331], [2.657, 5.803, 8.591], [1.514, 5.973, 9.731], [7.112, 9.356, 7.649], [8.732, 4.411, 6.444], [4.313, 8.902, 7.828], [8.168, 8.371, 5.416], [0.918, 1.657, 9.527], [2.034, 10.153, 12.106], [10.489, 8.13, 9.88], [4.19, 2.051, 7.967], [7.878, 3.098, 5.951], [4.222, 4.466, 18.393], [3.128, 3.501, 19.934], [7.992, 6.436, 18.298], [5.288, 3.949, 16.589], [0.788, 4.167, 24.583], [2.096, 0.587, 18.697], [4.29, 4.167, 24.583], [0.789, 9.416, 24.584], [9.541, 1.758, 22.574], [4.035, 0.511, 20.734], [1.841, 5.847, 14.431], [7.789, 9.415, 24.583], [9.274, 2.735, 15.853], [7.611, 4.468, 19.023], [6.14, 7.03, 20.4], [4.291, 9.416, 24.583], [2.484, 7.099, 20.447], [6.04, 9.733, 22.764], [6.038, 1.76, 22.574], [9.541, 9.732, 22.763], [3.856, 5.904, 16.566], [5.824, 1.16, 15.555], [2.445, 1.734, 20.53], [2.539, 8.265, 24.154], [4.286, 6.975, 24.521], [5.68, 8.834, 19.614], [9.54, 3.016, 24.156], [7.974, 3.399, 14.401], [4.29, 5.6, 23.053], [7.792, 4.166, 24.584], [7.792, 6.974, 24.524], [4.291, 1.726, 24.53], [1.172, 4.412, 19.143], [2.539, 4.485, 22.765], [4.3, 6.331, 21.004], [0.662, 8.139, 20.147], [9.541, 4.48, 22.761], [6.04, 3.015, 24.157], [9.541, 8.265, 24.155], [6.239, 0.592, 18.573], [0.79, 6.974, 24.528], [4.291, 0.354, 23.058], [2.534, 7.011, 22.57], [0.872, 5.707, 20.852], [0.791, 1.725, 24.529], [4.438, 7.475, 14.77], [7.632, 9.831, 19.326], [1.088, 9.139, 18.375], [2.542, 1.763, 22.576], [1.71, 7.795, 16.923], [9.547, 6.855, 19.984], [2.54, 3.017, 24.158], [0.778, 0.524, 21.027], [2.634, 5.841, 18.91], [4.346, 10.231, 18.873], [6.041, 4.483, 22.766], [6.041, 7.009, 22.572], [6.066, 2.167, 17.329], [7.936, 0.482, 20.974], [4.005, 9.647, 16.844], [8.516, 2.958, 20.004], [7.791, 0.35, 23.056], [0.789, 5.602, 23.054], [7.925, 3.2, 17.262], [0.921, 10.326, 16.602], [7.79, 1.724, 24.526], [0.791, 0.353, 23.057], [8.025, 8.164, 20.379], [7.792, 5.6, 23.054], [9.543, 7.008, 22.572], [6.04, 8.266, 24.154], [2.541, 9.737, 22.766], [2.771, 1.392, 15.346], [9.563, 1.505, 20.45], [7.078, 6.582, 15.809], [8.342, 7.64, 16.868], [2.947, 8.686, 19.235], [4.319, 10.47, 15.062], [2.1, 1.777, 17.098], [5.435, 5.576, 15.206], [3.335, 4.094, 12.878], [4.065, 1.73, 17.797], [9.458, 8.32, 15.375], [9.847, 5.081, 18.848], [2.684, 7.108, 15.523], [7.772, 5.643, 20.804], [9.833, 8.024, 18.111], [2.178, 8.622, 14.201], [0.627, 2.761, 20.097], [1.185, 4.173, 13.317], [7.441, 9.108, 17.34], [2.343, 3.653, 17.493], [10.424, 10.038, 14.865], [0.284, 2.308, 17.154], [1.449, 7.506, 11.929], [5.896, 3.334, 19.016], [5.709, 5.766, 18.919], [8.984, 0.831, 15.436]]}, "structure_after_r2SCAN": {"cell_angstrom": [10.5, 10.5, 30.0], "elements": "Si O Si O O O O O O Si O O O O Si Si O Si O Si O O O O Si O Si Si O O Si O O Si Si Si O O O Si O Si O O O Si Si Si Si O O O O O O O O O O O Si Si O O Si O O Si O O O O Hf O O O O O O O O O O O Hf Hf Hf O Hf O O O O O Hf Hf O O Hf O Hf O O O Hf O O O O Hf Hf O O Hf O O O O Hf Hf O O Hf Hf O O Hf O O Hf O O O Hf Hf O O O Hf O Hf O Hf O O Ta O Ta O Po Ta Po O O O O Ta O O O O Po O O Po O O O O O", "tags": "11101010110010101110000110000110000010011010110111100110111000100001110011112122211211121222111221212222121122212221211121121112211112211221222211111111111111111111111111", "positions_angstrom": [[4.977, 9.158, 11.123], [10.184, 1.168, 10.493], [2.488, 8.516, 12.576], [9.895, 1.526, 6.344], [5.921, 3.337, 12.609], [2.95, 8.216, 5.622], [3.944, 8.213, 11.934], [3.954, 6.67, 9.047], [8.288, 2.494, 11.723], [9.478, 1.382, 11.998], [7.539, 0.433, 5.576], [5.524, 9.154, 5.547], [0.256, 4.102, 14.902], [8.316, 4.594, 7.988], [7.755, 9.395, 11.634], [4.426, 3.384, 8.87], [3.933, 1.551, 12.468], [6.958, 5.336, 8.604], [2.083, 1.856, 10.695], [0.412, 2.685, 6.887], [1.203, 8.597, 7.533], [1.874, 0.763, 8.512], [1.94, 2.366, 6.471], [7.42, 5.841, 10.06], [8.257, 6.205, 11.392], [10.326, 4.081, 6.322], [7.068, 9.426, 6.017], [8.041, 10.284, 8.617], [0.317, 2.795, 8.516], [6.286, 6.705, 7.914], [3.01, 0.73, 11.421], [9.375, 7.399, 7.568], [2.1, 6.208, 7.116], [9.219, 7.242, 5.95], [4.06, 9.236, 6.277], [2.875, 1.327, 7.322], [-0.1, 1.823, 13.221], [3.12, 4.274, 8.542], [8.546, 5.795, 5.625], [7.533, 3.502, 12.772], [6.201, 9.602, 12.115], [1.636, 7.568, 6.344], [9.905, -0.071, 18.688], [5.764, 4.244, 8.517], [7.804, 5.116, 12.481], [4.428, 3.072, 12.091], [8.265, 1.59, 6.453], [5.124, 7.671, 8.587], [0.605, 6.885, 10.689], [4.495, 3.122, 10.458], [7.729, 9.971, 10.121], [0.289, 7.352, 5.417], [3.415, 0.221, 6.278], [9.873, 5.979, 11.204], [5.676, 8.314, 9.95], [9.588, 9.929, 8.281], [8.089, 7.798, 11.754], [4.122, 10.412, 10.529], [8.82, 10.367, 12.363], [7.849, 1.303, 8.031], [10.303, 8.498, 8.331], [2.657, 5.803, 8.591], [1.522, 5.977, 9.732], [7.112, 9.356, 7.649], [8.732, 4.411, 6.444], [4.313, 8.902, 7.828], [8.168, 8.371, 5.416], [0.917, 1.647, 9.549], [2.099, 10.046, 12.093], [10.522, 8.146, 9.879], [4.19, 2.051, 7.967], [7.878, 3.098, 5.951], [4.56, 4.231, 18.182], [3.467, 3.179, 19.659], [8.388, 6.079, 18.008], [5.455, 3.663, 16.342], [1.124, 3.736, 24.274], [2.405, 0.385, 18.433], [4.626, 3.736, 24.274], [1.126, 8.985, 24.274], [9.878, 1.327, 22.264], [4.4, 0.205, 20.402], [2.315, 5.904, 14.623], [8.126, 8.984, 24.273], [9.506, 2.489, 15.438], [7.947, 4.131, 18.712], [6.473, 6.688, 20.143], [4.627, 8.985, 24.274], [2.8, 6.771, 20.174], [6.377, 9.302, 22.454], [6.374, 1.329, 22.264], [9.877, 9.302, 22.453], [4.342, 5.918, 16.565], [6.178, 0.785, 15.271], [2.782, 1.43, 20.257], [2.875, 7.834, 23.845], [4.623, 6.544, 24.212], [6.027, 8.461, 19.259], [9.877, 2.585, 23.846], [7.968, 3.229, 14.259], [4.626, 5.17, 22.744], [8.128, 3.735, 24.274], [8.129, 6.543, 24.214], [4.628, 1.295, 24.221], [1.5, 4.071, 18.874], [2.876, 4.054, 22.456], [4.619, 5.933, 20.646], [0.937, 7.777, 20.004], [9.877, 4.049, 22.452], [6.376, 2.584, 23.847], [9.877, 7.834, 23.845], [6.644, 0.242, 18.266], [1.126, 6.543, 24.218], [4.628, -0.077, 22.748], [2.87, 6.58, 22.26], [1.209, 5.334, 20.565], [1.127, 1.294, 24.22], [4.901, 7.325, 14.547], [8.024, 9.406, 18.955], [1.212, 9.074, 18.471], [2.878, 1.332, 22.266], [1.992, 7.683, 17.005], [9.845, 6.486, 19.784], [2.876, 2.586, 23.849], [1.128, 0.081, 20.658], [2.913, 5.532, 18.615], [4.693, 9.881, 18.626], [6.378, 4.052, 22.456], [6.377, 6.578, 22.262], [6.374, 1.846, 17.057], [8.3, 0.051, 20.629], [4.184, 9.071, 16.415], [8.826, 2.576, 19.695], [8.127, -0.08, 22.747], [1.126, 5.172, 22.744], [8.235, 2.904, 16.943], [1.217, 10.062, 16.437], [8.126, 1.293, 24.216], [1.128, -0.078, 22.747], [8.31, 7.799, 20.151], [8.129, 5.169, 22.745], [9.88, 6.577, 22.262], [6.376, 7.835, 23.844], [2.877, 9.306, 22.457], [3.111, 0.995, 15.04], [9.881, 1.166, 20.194], [7.501, 6.211, 15.501], [8.691, 7.305, 16.591], [3.212, 8.493, 19.143], [4.685, 10.164, 14.741], [2.423, 1.431, 16.775], [5.684, 5.418, 15.016], [3.408, 4.098, 12.812], [4.43, 1.16, 17.374], [9.853, 8.024, 15.154], [10.173, 4.715, 18.607], [3.23, 7.302, 15.757], [8.11, 5.268, 20.51], [9.987, 7.913, 18.009], [2.464, 8.504, 14.174], [0.946, 2.402, 19.825], [1.436, 4.679, 13.457], [7.645, 8.699, 16.967], [2.732, 3.268, 17.239], [10.635, 9.831, 14.77], [0.646, 2.086, 16.532], [1.421, 7.428, 11.978], [6.189, 2.988, 18.72], [6.152, 5.438, 18.626], [9.125, 0.497, 15.363]]}, "run_times": ["melt and quench of 2 cells with the learned potential PET-MAD, 64 runs (170 atoms): 2,126 to 9,686 s each on 4 vCPUs (AMD EPYC, Intel Xeon).", "r²SCAN relaxation, 126 runs (170 atoms): 477 to 2,727 s each on 16 vCPUs (AMD EPYC, Intel Xeon).", "HSE06 single point, 4 runs (170 atoms): 732 to 1,342 s each on 16 vCPUs (AMD EPYC, Intel Xeon)."]}